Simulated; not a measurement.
{"step": "SiClF2* → SiF2* + Cl*", "face": "IrSi(011)", "about": "Part of a network of reactions for the thermal atomic layer deposition of IrSi on itself. The slab was cut from the crystal at rev-vdW-DF2's lattice (a = 5.556, b = 3.295, c = 6.265 Å), and is 7.4 Å thick, with its lowest 50% of atoms held and Si outermost. In rev-vdW-DF2 it had the lowest surface energy, by only 1 to 3%, of 38 endings of 9 low-index faces that aren't polar, each in its smallest cell, at chemical potentials midway between those of the film's equilibria with its two neighbouring solids. In rev-vdW-DF2's tests of this slab with Cl, CO and an adatom, a finer k-mesh than the energies' moved an energy of adsorption by up to 0.03 eV (1.6%), and more held layers by 0.07 eV (4.1%), where the percentages are of those energies' mean size.", "method": "Plane-wave PAW DFT in our DFT code. rev-vdW-DF2 made the structures and vibrations, from starts that learned potentials proposed, and r²SCAN+rVV10, optB88-vdW and RPBE are single points on those structures. optB88-vdW is close kin to rev-vdW-DF2, so their agreement shows little, and RPBE has no dispersion, so it binds large fragments too weakly. A star marks what is adsorbed. Each fragment is alone in its cell on a clean face, where a film that grows is crowded and rough. Energies are electronic, with no zero-point energy unless they say so. The slab is Ir48Si48, with its lowest 48 atoms held, in a cell of 1.57 nm² by 22.5 Å, with a dipole correction. Its k-mesh is 2×2 shifted for structures and 2×2 shifted for energies, which are extrapolated from a Gaussian smearing of 0.2 eV. Each energy had a search for lower electronic states. rev-vdW-DF2's also tested for a magnet, and the other methods have spin only where it found one. Wavenumbers are with the slab held still, so by the reduced mass the stretch of a bond to one of its atoms is too low, by up to about half where that atom is much the lighter. Reactants and products are each at their lowest found, and apart, from runs that aren't among those timed here. Atoms count as bonded within 1.22 times the sum of their covalent radii plus 0.1 Å, and hollows of different stacking aren't told apart.", "search": "The learned potential PET-MAD began 18 scans and 40 guesses with the bonds half made, and refined the lowest, which it also tried at 24 other places. Another learned potential climbed from 32 copies of the lowest tops. DFT tried 2 of the lowest paths, and a lower one may exist. Moves between sites and conformers are taken to be faster than the step. One calculator jumped between all these structures, which is the likely cause of any warning on its trajectory's energy.", "known_errors": ["Against 15 barriers of small molecules on Ru, Rh, Ir and NiAl, derived from measurements (three are those of functionals that match molecular beams, one of them RPBE), the mean absolute error was 0.41 eV (46% of the mean size) in rev-vdW-DF2, 0.50 (55%) in r²SCAN+rVV10, 0.35 (39%) in optB88-vdW and 0.16 (18%) in RPBE. On average rev-vdW-DF2 put the 7 from the gas 0.56 eV (77%) too low, the 5 splittings on the surface 0.29 eV (31%) too low and the 3 recombinations 0.28 eV (22%) too high. In rev-vdW-DF2, 29 differences between them of over 0.2 eV (0.87 on average) were 58% off, and 86% had the right sign. So rev-vdW-DF2 missed our pass mark (0.2 eV and 25%, with differences under 50% off and 85% right in sign). RPBE met it. Trends between faces are barely tested. No measured case had a halogen, a precursor or a large ligand, or was on Mo or a silicide.", "A random 162 steps were searched again on PET-MAD alone, about three times as hard and from another seed. In rev-vdW-DF2 its top was over 0.1 eV lower (about 14% of a typical barrier) in 24, and that much higher in 11. Only 10 of the lower ones were converged saddles that lead to the products, and those were at most 0.5 eV lower.", "As a test of the program alone, VASP made r²SCAN+rVV10 single points on the same structures for 1099 steps of smaller fragments without spin. Its barriers differed from our DFT code's by a mean 0.004 eV (0.6% of their mean size), and by at most 0.03."], "outcome": "The top is a saddle that was converged on DFT's forces, with a negative curvature along its mode. DFT relaxations from its two sides gave the structures before and after it. Those could stop at 0.05 eV/Å, so either may be a shelf and no true minimum.", "top_above_the_reactants_eV": {"rev-vdW-DF2": 0.04, "r²SCAN+rVV10": 0.05, "optB88-vdW": 0.06, "RPBE": 0.09, "range": "0.05 eV, of values near zero (0.02 eV without RPBE)"}, "reaction_energy_eV": {"rev-vdW-DF2": -0.53, "r²SCAN+rVV10": -0.6, "optB88-vdW": -0.5, "RPBE": -0.58, "range": "0.10 eV, 18% of their mean size (0.10 eV without RPBE)", "signs": "agree"}, "rates": {"about": "By transition-state theory, at kT/h over the highest in free energy of the top and the two sides, with no tunnelling, diffusion or count of equivalent paths. Where two fragments meet, a constant is per site, and is to be multiplied by both coverages. The adsorbate's atoms vibrate harmonically on a rigid slab, with imaginary modes and those under 50 cm⁻¹ raised to that, which understates the entropy of what is loosely bound.", "°C": [200, 300, 400], "forward": {"rev-vdW-DF2_zero_point_change_to_the_top_eV": -0.02, "rev-vdW-DF2_prefactor_over_the_top_at_300_°C_per_s": "3.9e+12", "log10_rate_constant_per_s": {"rev-vdW-DF2": [12.3, 12.4, 12.4], "r²SCAN+rVV10": [12.2, 12.3, 12.4], "optB88-vdW": [12.1, 12.2, 12.3], "RPBE": [11.8, 11.9, 12.0], "range": [0.5, 0.5, 0.4], "range_without_RPBE": [0.2, 0.2, 0.1]}}, "backward": {"rev-vdW-DF2_zero_point_change_to_the_top_eV": -0.01, "rev-vdW-DF2_prefactor_over_the_top_at_300_°C_per_s": "2.8e+12", "log10_rate_constant_per_s": {"rev-vdW-DF2": [6.5, 7.5, 8.3], "r²SCAN+rVV10": [5.6, 6.8, 7.7], "optB88-vdW": [6.6, 7.6, 8.3], "RPBE": [5.4, 6.6, 7.5], "range": [1.2, 1.0, 0.8], "range_without_RPBE": [1.0, 0.8, 0.6]}}}, "in_rev-vdW-DF2": {"apart": {"SiClF2*": "Si to 1 Ir; Cl to 1 Si", "Cl*": "Cl to 1 Si", "SiF2*": "Si to 2 Ir"}, "along_the_path": {"before": {"eV_against_the_top_on_the_structures_mesh": -0.02, "parting_Si2–Cl4_Å": 2.28, "bonded": "Si to 1 Ir; Cl to 1 Si"}, "top": {"eV_against_the_top_on_the_structures_mesh": 0.0, "parting_Si2–Cl4_Å": 2.45, "bonded": "Si to 2 Ir; Cl to 1 Si"}, "after": {"eV_against_the_top_on_the_structures_mesh": -0.62, "parting_Si2–Cl4_Å": 3.89, "bonded": "Si to 2 Ir; Cl to 1 Si"}}, "at_the_top": {"bonds_to_the_slab_Å": {"Si2–Ir(s)": [2.27, 3.0], "Cl4–Si(s)": [2.29]}, "own_bonds_Å": {"F1–Si2": 1.6, "Si2–F3": 1.6, "Si2–Cl4": 2.45}, "bader_charge_e": 0.05, "bader_charges_e": {"F1": -0.86, "Si2": 2.45, "F3": -0.85, "Cl4": -0.68}, "work_function_eV": {"clean": 4.95, "with_it": 5.14}, "d_band_centre_of_the_bonded_atoms_when_clean_eV": -2.11, "largest_move_of_a_slab_atom_Å": 0.16, "wavenumbers_cm-1": "73i 57 69 79 166 195 209 224 276 393 831 873", "structure_Å": "F1 0.00 0.00 2.13; Si2 0.13 -1.45 1.47; F3 -0.57 -2.42 2.53; Cl4 2.40 -1.71 2.36; Ir(s) 0.55 -2.04 -0.68; Ir(s) -2.05 -1.01 -0.53; Si(s) 2.89 -1.71 0.13"}}, "run_times": ["a search for a fragment's poses with the learned potential PET-MAD (100 atoms): 548 s on 16 vCPUs (AMD EPYC).", "a search for a step's saddles with the learned potential PET-MAD (100 atoms): 946 s on 16 vCPUs (AMD EPYC).", "rev-vdW-DF2 search for a saddle and its ends in our DFT code, with the learned potential PET-MAD choosing the steps (100 atoms): 644 s on 16 vCPUs (AMD EPYC).", "rev-vdW-DF2 relaxation of a slab in our DFT code (96 atoms): 55 s on 16 vCPUs (AMD EPYC).", "rev-vdW-DF2 single point on a slab in our DFT code, with a search for lower electronic states, 3 runs (96 to 100 atoms): 24 to 470 s each on 16 vCPUs (AMD EPYC, Intel Xeon).", "r²SCAN+rVV10 single point on a slab in our DFT code, with a search for lower electronic states, 2 runs (96 to 100 atoms): 126 to 191 s each on 16 vCPUs (AMD EPYC).", "optB88-vdW single point on a slab in our DFT code, with a search for lower electronic states, 2 runs (96 to 100 atoms): 24 to 35 s each on 16 vCPUs (AMD EPYC).", "RPBE single point on a slab in our DFT code, with a search for lower electronic states, 2 runs (96 to 100 atoms): 22 to 75 s each on 16 vCPUs (AMD EPYC, Intel Xeon).", "searches for saddles and their ends with a learned potential, and not DFT (100 atoms): 11 s on one shared H100.", "rev-vdW-DF2 force constants of an adsorbate by finite differences in our DFT code (100 atoms): 369 s on 16 vCPUs (AMD EPYC)."]}